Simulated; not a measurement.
{"formula": "Ni2In3", "space_group": "P-3m1", "property": "phonon spectrum", "method": {"name": "harmonic phonons by finite displacements in r²SCAN", "program": "The DFT code for the forces and phonopy 4.13 for the interpolation, with our own scripts for the force constants and sums", "known_error": "In our tests on crystals that r²SCAN makes metals without moments, the entropy at 298 K was typically 2% from the measured one and at worst 13% too low (13 crystals), the highest optical frequency at Γ, without any longitudinal shift, typically 4% and at worst 14% (14), and the zone's boundary wasn't tested."}, "notes": ["The force constants are from frozen waves at 4 distinct wavevectors, on a superlattice that is at least 8 Å across.", "The electrons are smeared by 0.15 eV, which weakens any anomaly that comes from the Fermi surface.", "On a superlattice under 10 Å across the displacements may be off by 5% or more, since it has few of the long waves on which they rest.", "The sums over the modes are given whether or not the crystal survives to each temperature, and leave out anharmonicity, thermal expansion and the electrons' part.", "The k-points can move a metal's low modes far: in our tests a denser mesh raised one by half in one metal, and made a large imaginary one real in another.", "An instability that the Fermi surface causes between the calculated wavevectors could be missed, as could a weak one to a uniform strain.", "The Debye temperature is that of a Debye spectrum with the same mean frequency, and can lie far from the usual one, which rests on the sound waves.", "The dispersion's lines are in the reciprocal axes of the conventional cell, and run from Γ up to the wave that doubles the primitive cell. A point with * is interpolated, which is least sure for the lowest branches, and can make a real mode imaginary. On a superlattice under 10 Å across, a low mode with * can be off by half or more, as one was in our test of HfVGe."], "values": {"has_imaginary_modes": false, "highest_frequency_cm-1": 222, "optical_frequencies_at_gamma_cm-1": [112, 115, 115, 116, 116, 132, 162, 162, 197, 197, 211, 213], "frequencies_at_zone_boundary_cm-1": {"L": [66, 70, 79, 92, 123, 129, 131, 153, 156, 158, 163, 168, 188, 203, 207], "A": [68, 68, 73, 73, 95, 142, 142, 145, 156, 156, 158, 172, 196, 199, 199], "M": [71, 72, 83, 85, 102, 116, 130, 132, 146, 155, 169, 173, 211, 213, 222]}, "dispersion_cm-1": {"(ζ, 0, 0)": {"ζ = 0": [0, 0, 0, 112, 115, 115, 116, 116, 132, 162, 162, 197, 197, 211, 213], "ζ = 1/8*": [21, 28, 46, 102, 112, 112, 118, 126, 132, 160, 161, 196, 199, 212, 215], "ζ = 1/4*": [42, 53, 79, 97, 104, 111, 122, 127, 134, 156, 162, 193, 204, 212, 218], "ζ = 3/8*": [60, 70, 78, 93, 102, 120, 127, 128, 141, 149, 166, 184, 209, 213, 221], "ζ = 1/2": [71, 72, 83, 85, 102, 116, 130, 132, 146, 155, 169, 173, 211, 213, 222]}, "(ζ, ζ, 0)": {"ζ = 0": [0, 0, 0, 112, 115, 115, 116, 116, 132, 162, 162, 197, 197, 211, 213], "ζ = 1/6*": [47, 60, 88, 89, 105, 112, 124, 127, 134, 159, 160, 194, 202, 214, 219], "ζ = 1/4*": [57, 80, 87, 89, 105, 111, 129, 132, 140, 160, 164, 188, 198, 218, 221], "ζ = 1/3*": [56, 87, 87, 99, 99, 103, 136, 136, 137, 161, 175, 188, 188, 220, 220], "ζ = 1/2": [71, 72, 83, 85, 102, 116, 130, 132, 146, 155, 169, 173, 211, 213, 222]}, "(0, 0, ζ)": {"ζ = 0": [0, 0, 0, 112, 115, 115, 116, 116, 132, 162, 162, 197, 197, 211, 213], "ζ = 1/8*": [19, 19, 38, 106, 106, 113, 124, 124, 135, 161, 161, 197, 197, 209, 210], "ζ = 1/4*": [38, 38, 70, 95, 95, 119, 133, 133, 142, 160, 160, 198, 198, 200, 205], "ζ = 3/8*": [55, 55, 84, 84, 90, 133, 139, 139, 151, 158, 158, 185, 199, 199, 199], "ζ = 1/2": [68, 68, 73, 73, 95, 142, 142, 145, 156, 156, 158, 172, 196, 199, 199]}}, "density_of_states": {"bin_width_cm-1": 20, "percent_of_modes": [0, 1, 5, 9, 13, 11, 14, 12, 12, 9, 14, 1]}, "mean_frequency_cm-1": 137, "mean_frequency_by_element_cm-1": {"Ni": 159, "In": 123}, "debye_temperature_of_the_mean_frequency_K": 264, "widest_gap_cm-1": 0, "zero_point_energy_meV_per_atom": 25.6, "vibrational_free_energy_meV_per_atom": {"50 K": 25, "100 K": 20, "200 K": -2, "298 K": -36, "600 K": -183, "1000 K": -438}, "vibrational_entropy_J_per_K_mol_atoms": {"50 K": 4.3, "100 K": 13.8, "200 K": 28.2, "298 K": 37.6, "600 K": 54.7, "1000 K": 67.3}, "isochoric_heat_capacity_J_per_K_mol_atoms": {"50 K": 9.0, "100 K": 18.0, "200 K": 22.8, "298 K": 23.9, "600 K": 24.7, "1000 K": 24.9}, "isochoric_specific_heat_at_298_K_J_per_g_K": 0.259, "mean_on_site_force_constant_N_per_m": {"Ni": 93, "In": 118}, "rms_displacement_along_one_axis_at_298_K_Å": {"Ni": 0.088, "In": 0.086}, "rms_displacement_along_one_axis_at_0_K_Å": {"Ni": 0.045, "In": 0.038}, "rms_displacement_by_axis_at_298_K_Å": {"Ni": {"c": 0.081, "perpendicular to c": 0.092}, "In": {"c": 0.083, "perpendicular to c": 0.088}}}, "structure": {"cell": {"a": 4.384, "c": 5.286}, "sites": [["Ni", "2d", "1/3", "2/3", 0.1413], ["In", "1a", 0, 0, 0], ["In", "2d", "1/3", "2/3", 0.6466]], "relaxed_in": "r²SCAN", "starting_structure": "a measured one from the Crystallography Open Database"}, "ground_state": {"method": "r²SCAN", "program": "dft", "energy_above_hull_meV_per_atom": 0, "magnetic_order": "none"}, "notes_on_the_results": {"notes": ["The zone's boundary is listed only where a wave doubles the cell. The softest mode there has 97% of its kinetic energy on In. In moves furthest.", "The spectrum has no gap wider than 6 cm⁻¹."]}, "run_times": {"this_property": ["r²SCAN single point (5 atoms, 1,152 k-points): 14 s on 4 vCPUs (AMD EPYC).", "r²SCAN single point, 21 runs: from 11 s (5 atoms, 1,152 k-points) to 65 s (10 atoms, 576 k-points) on 16 vCPUs (AMD EPYC), summing to 9.1 min.", "phonopy, phonon spectrum and thermal properties from given force constants (5 atoms): 1 s on 4 vCPUs (Intel Xeon).", "phonopy, phonon density of states from given force constants (5 atoms): 1 s on 4 vCPUs (Intel Xeon).", "phonopy, phonon dispersion from given force constants (5 atoms): 1 s on 4 vCPUs (Intel Xeon).", "Together these used 2.4 vCPU-hours."]}}